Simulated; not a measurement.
{"formula": "Be2SnSiAs4", "space_group": "I-4", "property": "electric field gradients and quadrupole couplings", "method": {"name": "r²SCAN", "program": "dft", "known_error": "In our tests on 74 crystals, 83 quadrupole couplings of various elements lay typically 10% from the measured ones, and within 25% four times in five, though small ones can be far off."}, "notes": ["The gradients are for atoms at rest. Vzz is the tensor's principal value of largest size. A coupling is the size of eQVzz/h, for the isotope's tabulated quadrupole moment Q (Stone, IAEA, INDC(NDS)-0833, 2021). A site's number counts its element's sites in the structure's order.", "Spin–orbit coupling is left out, which can move the gradients at and beside Sn. In our tests it moved some heavy elements' by next to nothing, and Bi's in Bi₂Se₃ by over half.", "The remaining notes are on the crystal's structure and ground state.", "With spin–orbit coupling a gap in r²SCAN is usually too narrow, so it needn't be nearer the real one than the gap without."], "values": {"sites": {"Be1": {"Vzz_1e21_V_per_m2": -0.098, "asymmetry": 0.0, "isotope": "9Be", "quadrupole_coupling_size_MHz": 0.126, "highest_NQR_line_MHz": 0.063}, "Be2": {"Vzz_1e21_V_per_m2": 0.06, "asymmetry": 0.0, "isotope": "9Be", "quadrupole_coupling_size_MHz": 0.076, "highest_NQR_line_MHz": 0.038}, "Sn": {"Vzz_1e21_V_per_m2": -0.54, "asymmetry": 0.0}, "Si": {"Vzz_1e21_V_per_m2": 0.45, "asymmetry": 0.0}, "As": {"Vzz_1e21_V_per_m2": -18.3, "asymmetry": 0.6, "Vzz_axis": "at 30° to its shortest bond (to Be)", "isotope": "75As", "quadrupole_coupling_size_MHz": 138, "highest_NQR_line_MHz": 72.8}}}, "structure": {"cell": {"a": 5.475, "c": 10.974}, "sites": [["Be", "2a", 0, 0, 0], ["Be", "2c", 0, 0.5, 0.25], ["Sn", "2b", 0, 0, 0.5], ["Si", "2d", 0, 0.5, 0.75], ["As", "8g", 0.2164, 0.23, 0.1322]], "relaxed_in": "r²SCAN", "starting_structure": "a calculated one from the Open Quantum Materials Database"}, "ground_state": {"method": "r²SCAN", "program": "dft", "energy_above_hull_meV_per_atom": 14, "magnetic_order": "none"}, "notes_on_the_results": {"notes": ["By Löwdin's projections, As's p orbital along the axis of Vzz holds 1.33 electrons, and the two across it 1.12 each on average. These counts move charge from anions to cations, so they compare only between sites with like neighbours, and to about 0.03 electron. In our tests such counts followed large changes of a gradient, but not always those of about 10%.", "The remaining notes are on the crystal's structure and ground state.", "At its size, the gap in r²SCAN is typically 20 to 40% too narrow, by our tests, and can be under half the real one."]}, "run_times": {"this_property": ["r²SCAN single point with electric field gradients (8 atoms, 245 k-points): 11 s on 4 vCPUs (AMD EPYC).", "r²SCAN single point (8 atoms, 245 k-points): 14 s on 4 vCPUs (AMD EPYC).", "Together these used 1.7 vCPU-minutes."]}}